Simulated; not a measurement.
{"formula": "BaAsSe2F", "space_group": "P-1", "property": "electric field gradients and quadrupole couplings", "method": {"name": "r²SCAN+rVV10", "program": "dft", "known_error": "In our tests on 74 crystals, 83 quadrupole couplings of various elements lay typically 10% from the measured ones, and within 25% four times in five, though small ones can be far off."}, "notes": ["The gradients are for atoms at rest. Vzz is the tensor's principal value of largest size. A coupling is the size of eQVzz/h, for the isotope's tabulated quadrupole moment Q (Stone, IAEA, INDC(NDS)-0833, 2021). A site's number counts its element's sites in the structure's order.", "The remaining notes are on the crystal's structure and ground state.", "The gap in r²SCAN+rVV10 is typically 20 to 30% too narrow, by our tests."], "values": {"sites": {"Ba1": {"Vzz_1e21_V_per_m2": 5.52, "asymmetry": 0.24, "isotope": "137Ba", "quadrupole_coupling_size_MHz": 31.5, "highest_NQR_line_MHz": 15.9}, "Ba2": {"Vzz_1e21_V_per_m2": 4.1, "asymmetry": 0.4, "isotope": "137Ba", "quadrupole_coupling_size_MHz": 23.4, "highest_NQR_line_MHz": 12.0}, "As1": {"Vzz_1e21_V_per_m2": -16.2, "asymmetry": 0.39, "Vzz_axis": "at 47° to its shortest bond (to Se)", "isotope": "75As", "quadrupole_coupling_size_MHz": 122, "highest_NQR_line_MHz": 62.6}, "As2": {"Vzz_1e21_V_per_m2": -15.9, "asymmetry": 0.39, "Vzz_axis": "at 48° to its shortest bond (to Se)", "isotope": "75As", "quadrupole_coupling_size_MHz": 119, "highest_NQR_line_MHz": 61.1}, "Se1": {"Vzz_1e21_V_per_m2": -45.9, "asymmetry": 0.46}, "Se2": {"Vzz_1e21_V_per_m2": 37.4, "asymmetry": 0.02}, "Se3": {"Vzz_1e21_V_per_m2": 38.0, "asymmetry": 0.05}, "Se4": {"Vzz_1e21_V_per_m2": -45.9, "asymmetry": 0.4}, "F1": {"Vzz_1e21_V_per_m2": -0.36, "asymmetry": 0.26}, "F2": {"Vzz_1e21_V_per_m2": -0.35, "asymmetry": 0.39}}}, "structure": {"cell": {"a": 6.133, "b": 6.32, "c": 13.485, "alpha": 85.13, "beta": 85.75, "gamma": 89.53}, "sites": [["Ba", "2i", 0.2286, 0.4753, 0.1121], ["Ba", "2i", 0.2719, 0.014, 0.8901], ["As", "2i", 0.2574, 0.6389, 0.6267], ["As", "2i", 0.2501, 0.9799, 0.3727], ["Se", "2i", 0.1415, 0.3481, 0.392], ["Se", "2i", 0.2118, 0.9585, 0.202], ["Se", "2i", 0.285, 0.5291, 0.7957], ["Se", "2i", 0.3445, 1.0137, 0.6264], ["F", "2i", -0.0002, 0.751, 0.0026], ["F", "2i", 0.4993, 0.2557, 0.9967]], "relaxed_in": "r²SCAN+rVV10", "starting_structure": "a guess, made by putting other elements into another crystal's structure, and relaxing or resizing it with learned potentials"}, "ground_state": {"method": "r²SCAN+rVV10", "program": "dft", "energy_above_hull_meV_per_atom": 0, "magnetic_order": "none"}, "notes_on_the_results": {"notes": ["By Löwdin's projections, As1's p orbital along the axis of Vzz holds 1.13 electrons, and the two across it 0.85 each on average; As2's p orbital along the axis of Vzz holds 1.13 electrons, and the two across it 0.85 each on average. These counts move charge from anions to cations, so they compare only between sites with like neighbours, and to about 0.03 electron. In our tests such counts followed large changes of a gradient, but not always those of about 10%."]}, "run_times": {"this_property": ["r²SCAN+rVV10 single point with electric field gradients (20 atoms, 90 k-points): 29 s on 16 vCPUs (AMD EPYC).", "r²SCAN+rVV10 single point (20 atoms, 90 k-points): 39 s on 16 vCPUs (AMD EPYC).", "Together these used 18 vCPU-minutes."]}}